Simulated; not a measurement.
{"formula": "Rb2PtF8", "space_group": "C2/m", "property": "relaxed structure and formation energy", "method": {"name": "r²SCAN", "program": "our DFT code", "known_error": "On oxides and halides in our tests, it missed measured formation enthalpies by 0.07 eV per atom and volumes by 1% on average. Its competing phases and elements may have used any of our builds. Put on one zero, their energies agreed within 0.13 meV per atom in nine of ten, but about one magnetic run in fifty ended in another state."}, "notes": ["DFT took every step of the relaxation. No distortion of lower symmetry was looked for, except any that an order of spins or orbitals brings, so the crystal may be unstable against one.", "The values with spin–orbit coupling rest on a further run, with no atom moved and the spins started along c. All the others leave it out. In our tests on six compounds, our DFT code and VASP differed by 0.01 eV per atom on average in the coupling's effect on the formation energy.", "The hull is built from a list of measured and predicted phases of these elements, in the same method. Most of those were relaxed by a learned potential and then loosely by DFT, which in a few left the potential's cell as it was.", "In our tests the cohesive energies of 22 transition metals missed by 0.4 eV per atom on average, and a compound carries its elements' errors in proportion.", "A label such as F1 counts that element's sites, in the structure's order.", "The formation energy is relative to bcc Rb, fcc Pt and F₂ molecules.", "Our list of phases has no other structure of this formula, so none was compared.", "Its gap is called direct or indirect in the zone of the magnetic cell, which is twice as large as the crystal's primitive cell and folds its bands.", "The magnetic orders were compared without spin–orbit coupling, which is strong on Pt, and can change which is lowest.", "r²SCAN can choose the wrong magnetic order, or give one to a crystal that really has none."], "caution": "Some of these results are doubtful; see the notes after them.", "values": {"formation_energy_eV_per_atom": -1.925, "energy_above_hull_meV_per_atom": 41, "cohesive_energy_eV_per_atom": 3.22, "band_gap_eV": 0.26, "gap_is_direct": true, "least_direct_gap_eV": 0.26, "density_g_per_cm3": 3.87, "volume_Å3_per_atom": 20.22, "magnetic_order": "antiferromagnetic", "kind_of_order_is_decided_in_this_method": false, "net_moment_μB_per_formula_unit": 0.0, "formation_energy_with_spin_orbit_eV_per_atom": -1.956, "band_gap_with_spin_orbit_eV": 0.32, "dimensions_of_bonding": 3, "is_polar": false, "nearest_neighbours_Å": {"Pt–F": 1.88, "F–F": 1.97, "Rb–F": 2.74}, "neighbours": {"Rb": "8 F at 2.74 to 2.97 Å", "Pt": "6 F (2 at 1.88 and 4 at 1.91 Å) [PtF₆ octahedron]", "F1": "1 Pt at 1.88 Å and 1 Rb at 2.86 Å", "F2": "1 F at 1.97 Å and 3 Rb (1 at 2.74, 1 at 2.76 and 1 at 2.79 Å)", "F3": "1 Pt at 1.91 Å and 2 Rb at 2.89 and 2.97 Å"}, "shortest_distances_of_other_pairs_Å": {"Rb–Rb": 3.9}, "lowest_mixture_of_other_formulas": [{"formula": "Rb2PtF6", "space_group": "P-3m1", "share_of_atoms": 0.818, "formation_energy_eV_per_atom": -2.391, "structure_is_from": "the Materials Project"}, {"formula": "F2", "space_group": "C2/c", "share_of_atoms": 0.182, "formation_energy_eV_per_atom": -0.048, "structure_is_from": "the Materials Project"}], "energy_above_that_mixture_meV_per_atom": 41, "lower_form_from_a_second_start": {"space_group": "C2/m", "cell": {"a": 12.698, "b": 6.034, "c": 6.842, "beta": 132.32}, "sites": [["Rb", "4i", 0.2619, 0, 0.7744], ["Pt", "2a", 0, 0, 0], ["F", "4i", 0.1744, 0, 1.0636], ["F", "4i", 0.4245, 0, 0.3997], ["F", "8j", 0.0737, 0.2275, 0.2658]]}}, "structure": {"cell": {"a": 11.564, "b": 8.287, "c": 5.065, "beta": 113.6}, "sites": [["Rb", "4i", 0.3288, 0, 0.7021], ["Pt", "2a", 0, 0, 0], ["F", "4i", 0.0964, 0, 0.7776], ["F", "4i", 0.4334, 0, 0.3029], ["F", "8j", 0.111, 0.1595, 0.2426]], "relaxed_in": "r²SCAN", "before_relaxation": {"source": "a calculated one from the Alexandria database", "space_group": "C2/m", "cell": {"a": 11.666, "b": 8.398, "c": 5.204, "beta": 113.57}, "sites": [["Rb", "4i", 0.3263, 0, 0.7009], ["Pt", "2a", 0, 0, 0], ["F", "4i", 0.0962, 0, 0.7756], ["F", "4i", 0.4336, 0, 0.3067], ["F", "8j", 0.1118, 0.1615, 0.2368]]}}, "notes_on_the_results": {"notes": ["A second start reached a lower form with another magnetic state, so the kind of order isn't decided.", "Started from a learned potential's guess instead, DFT relaxes the crystal into another form, with space group C2/m and 17.62 Å³ per atom, which is 17 meV per atom lower, and which the energy above the hull doesn't count. That form has no moments.", "Neighbours in that form: Rb has 12 F at 2.81 to 3.51 Å [5 more F at 4.18 to 4.31 Å]. Pt has 6 F (4 at 1.94 and 2 at 1.95 Å) [PtF₆ octahedron]. F1 has 1 Pt at 1.95 Å and 3 Rb (1 at 2.85 and 2 at 3.13 Å). F2 has 1 F at 1.42 Å and 1 Rb at 3.27 Å. F3 has 1 Pt at 1.94 Å and 3 Rb (1 at 2.81, 1 at 2.92 and 1 at 3.43 Å). The shortest Rb–Pt distance is 3.79 Å.", "The other values and the later notes are of the crystal, and not of that form.", "Spin–orbit coupling changes the gap by at most a third, and on average narrows the direct gaps by under a third of the least one, so the bands are taken not to be inverted by it.", "Without a U, the gap in r²SCAN of a compound with moments on an open d shell can be several times too narrow.", "By the formula's charges, its Pt has four 5d electrons, and in an octahedron spin–orbit coupling usually leaves such an ion with no moment (J = 0). So the real crystal may well have no moments on Pt, and no order of them. In our tests K₂OsBr₆ and Ba₂YIrO₆ kept their moments even with the coupling, though both are really non-magnetic (Warzanowski et al., doi:10.1103/PhysRevB.108.125120, 2023; and Hammerath et al., arXiv:1707.06027, 2017)."]}, "run_times": {"relaxation_and_ground_state": ["The learned potential PET-MAD, first guess at the structure, which DFT may not use (11 atoms): 12 s on 4 vCPUs (AMD EPYC).", "Our DFT code, r²SCAN single point, 7 runs (11 atoms): from 8 s (96 k-points, light settings) to 46 s (96 k-points, spin-polarised, light settings) on 4 vCPUs (Intel Xeon), summing to 3.5 min.", "Our DFT code, r²SCAN single point, 11 runs (spin-polarised): from 10 s (22 atoms, 48 k-points, light settings) to 43 s (11 atoms, 192 k-points) on 16 vCPUs, summing to 4.0 min.", "Our DFT code, r²SCAN relaxation (11 atoms, 48 k-points, 8 steps): 25 s on 4 vCPUs (Intel Xeon).", "Our DFT code, r²SCAN relaxation, 3 runs (11 atoms): from 12 s (192 k-points, 2 steps) to 26 s (75 k-points, spin-polarised, 6 steps) on 16 vCPUs (Intel Xeon), summing to 60 s.", "Our DFT code, r²SCAN single point with band energies, 3 runs (22 atoms, spin-polarised): from 13 s (36 k-points, bands at 14 k-points) to 1.9 min (96 k-points, bands at 185 k-points) on 16 vCPUs, summing to 2.8 min.", "Our DFT code, r²SCAN+SOC single point with band energies, 2 runs (22 atoms, 36 k-points): 71 s (bands at 14 k-points) and 1.9 min (with a search for the band edges over many further k-points) on 16 vCPUs (Intel Xeon).", "Together these used 3.2 vCPU-hours."]}}